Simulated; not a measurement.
{"formula": "KLuW2O8", "space_group": "C2/c", "property": "the optical frequencies, with the atoms that move in each", "method": {"name": "lattice dynamics at Γ, starting from the crystal as relaxed in r²SCAN0", "program": "our DFT code", "run_in": "r²SCAN0", "as_run": ["Our DFT code calculated the vibrations at Γ by perturbation theory in r²SCAN0, for the relaxed crystal. The force constants come from a coarser k-mesh than usual, and are corrected by the change that r²SCAN shows between the two."], "in_general": "The harmonic frequencies at the zone centre of the primitive cell are calculated in the ground state's own method and magnetic order, for a metal or an insulator. They leave out the longitudinal shift, anharmonicity and the rest of the zone, so they can't show that a crystal is stable. Against 15 or more crystals' measurements, r²SCAN's and HSE06's highest frequency was typically 2 or 3% off, more if soft. Our DFT code gives the force constants, or VASP the forces on displaced atoms, from which our own scripts take them. The scripts impose the crystal's symmetry and the acoustic sum rule, and find the modes."}, "notes": ["Our DFT code calculated the vibrations at Γ by perturbation theory in r²SCAN0, for the relaxed crystal. The force constants come from a coarser k-mesh than usual, and are corrected by the change that r²SCAN shows between the two."], "values": {"lowest_optical_vibration_at_Γ_in_cm⁻¹": 65, "highest_vibration_at_Γ_without_the_longitudinal_shift_in_cm⁻¹": 987}, "structure": {"cell": {"a": 10.571, "b": 10.215, "c": 7.447, "beta": 130.8}, "sites": [["K", "4e", 0, 0.2013, 0.25], ["Lu", "4e", 0, 0.773, 0.25], ["W", "8f", 0.1975, 0.4994, 0.235], ["O", "8f", 0.0221, 0.391, 0.9675], ["O", "8f", 0.1267, 0.0842, 0.6896], ["O", "8f", 0.1914, 0.4246, 0.4437], ["O", "8f", 0.221, 0.1568, 0.1227]], "relaxed_in": "r²SCAN0", "starting_structure": "a measured one from the Crystallography Open Database"}, "notes_on_the_results": {"notes": ["Optical vibrations at Γ in cm⁻¹, each with the element that has the largest share of its kinetic energy: 65 (58% Lu), 90 (80% W), 99 (48% Lu), 104 (47% W), 106 (43% W), 111 (57% Lu), 114 (49% W), 116 (54% Lu), 117 (84% K), 123 (54% W), 132 (81% K), 133 (47% K), 144 (70% K), 150 (69% W), 159 (70% K), 159 (46% K), 167 (87% O), 173 (68% W), 178 (82% O), 185 (81% O), 193 (45% W), 202 (47% W), 212 (93% O), 226 (44% W), 231 (52% O), 243 (87% O), 244 (94% O), 269 (60% O), 274 (86% O), 292 (82% O), 295 (92% O), 299 (99% O), 310 (97% O), 312 (96% O), 316 (98% O), 330 (90% O), 340 (95% O), 357 (94% O), 362 (88% O), 363 (94% O), 383 (87% O), 386 (94% O), 395 (94% O), 413 (94% O), 424 (87% O), 436 (96% O), 443 (96% O), 454 (98% O), 458 (98% O), 471 (99% O), 481 (87% O), 546 (100% O), 550 (100% O), 620 (91% O), 639 (91% O), 697 (98% O), 701 (97% O), 748 (95% O), 774 (95% O), 783 (93% O), 796 (93% O), 801 (91% O), 804 (92% O), 836 (91% O), 866 (92% O), 924 (99% O), 955 (97% O), 972 (98% O), 987 (97% O). In a polar crystal these are the transverse frequencies.", "Each element's frequency in cm⁻¹, if one of its atoms moved in every primitive cell, all in step, with the other atoms held, as a root mean square over sites and directions: K 137, Lu 141, W 280 and O 542. The root mean square of all the frequencies at Γ, with the three acoustic ones as zero, is 461 cm⁻¹."]}, "run_times": {"this_calculation": ["Our DFT code, r²SCAN0 DFPT Γ-point phonons with their ground state (24 atoms, 16 k-points): 76 min on 16 vCPUs (Intel Xeon).", "Our DFT code, r²SCAN DFPT Γ-point phonons with their ground state, 2 runs (24 atoms): 42 s (16 k-points) and 74 s (3×3×3 k-mesh) on 16 vCPUs (Intel Xeon).", "Together these used 21 vCPU-hours."]}}